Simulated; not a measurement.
{"formula": "CsSm(CO3)2", "space_group": "C2/c", "property": "point defect", "of": {"defect": "Tm on Sm's site"}, "method": {"name": "r²SCAN supercell at one k-point, searched from several starting structures in PBEsol, relaxed in VASP, given its energies by single points in our DFT code, corrected for its size, and set against HSE06's band edges, with the 4f electrons of Tm held in the core, as many as Tm³⁺ has", "program": "VASP 6.6.1 for the supercells' structures, with our DFT code for their energies, our DFT code for the band edges and the permittivity, and pydefect 0.10.1 for the correction", "known_error": "This sort of defect wasn't checked systematically, but donors' levels deeper than 0.1 eV were 0.4 eV from measured ones on average, and anion vacancies' 0.6 eV; any level at which the 4f shell of Tm gains or loses an electron is missing, and so is any charge that needs one, and localised holes were up to 0.8 eV too deep; formation energies were 0.5 eV off for Schottky and Frenkel pairs, nearly all in halides, and a like calculation of neutral oxygen vacancies was 0.8 eV off. All those tests but the oxygen vacancies' had VASP's energies for the supercells, and not our DFT code's. The cells weren't relaxed again in our DFT code, which would usually change the energies only slightly. A capture's relaxation and emission peak are more sensitive to that."}, "notes": ["Charges from +2 to −2 were calculated, in a supercell of 80 atoms whose images lie 9.5 Å apart. There, at one mean-value k-point, away from Γ, VASP relaxed 15 defect structures with PBEsol, and then, with r²SCAN, the best at each charge that the defect held. A relaxation stops, often at its first step in the second functional, once it is predicted to gain under 4 meV more in the first or 8 meV in the second, and that gain is counted. One that runs out of steps may have up to 50 meV left. The size correction (after Kumagai and Oba) uses a static permittivity of 7.7 to 8.0 by axis.", "Aligned by the mean electrostatic potential, HSE06's valence-band top lies 0.86 eV below r²SCAN's, and its conduction-band bottom 0.42 eV above r²SCAN's, whose gap is 4.76 eV with the supercell's settings. The 4f electrons of Sm are held in the core, so any band edge, level or trapping that they would bring is left out. Unless it is said below, a deep level stays put while those edges move, so its depth changes by that edge's shift.", "The 4f electrons of Tm are held in the core, so any band edge, level or trapping that they would bring is left out.", "An electron that might trap itself beside it wasn't sought. Only the nearest neighbours are listed, so longer bonds may be left out. HSE06 often makes so wide a gap too narrow, by a few tenths of an eV or, in the widest, by over 2 eV, so levels may lie further from one edge or both than is given, and one just inside the true gap may be missed. The edges' error also passes into the formation energies of charged states, and of those with a shallow or localised carrier.", "The remaining notes are on the crystal's structure and ground state.", "Sm is calculated as trivalent, with its 4f electrons held in the core, so their moment and levels are left out. Its PAW file is pslibrary's, regenerated with an added f projector that was set by agreement with VASP.", "Sm's empty 4f level may really lie below the conduction band, and narrow the gap.", "The gap in r²SCAN is usually too narrow, unless a real 4f level lies inside it."], "caution": "Some of these results are doubtful; see the notes after them.", "values": {"host_band_gap_eV": 6.05, "stable_charges": [1, 0], "transition_levels": [{"charges": "+1/0", "above_valence_band_eV": 1.17, "below_conduction_band_eV": 4.87, "kind": "hole localised at the defect"}], "formation_energy_with_fermi_level_at_valence_band_top_eV": {"+1": -0.99, "0": 0.18}, "formation_energy_with_fermi_level_in_mid_gap_eV": 0.18, "growth_for_these_energies": {"favours_the_defect": "most", "chemical_potentials_from_elements_at_0_K_eV": {"Tm": -6.38, "Sm": -6.1}, "in_equilibrium_with": ["solid CsTm(CO₃)₂ from Alexandria"]}, "unpaired_electrons_outside_4f_shells": {"+1": 1, "0": 0}, "capture_of_a_carrier": {"charge_before": 1, "captures": "electron", "zero_phonon_line_eV": 4.87, "relaxation_energy_eV": 1.28, "mean_phonon_energy_meV": 86, "huang_rhys_factor": null, "classical_barrier_to_nonradiative_capture_eV": 2.52, "emission_peak_if_radiative_eV": 3.59, "emission_width_at_300_K_eV": 0.81}}, "structure": {"cell": {"a": 9.132, "b": 9.396, "c": 7.411, "beta": 111.13}, "sites": [["Cs", "4e", 0, 0.1, 0.25], ["Sm", "4e", 0, 0.5951, 0.25], ["C", "8f", 0.2207, 0.3739, 0.2401], ["O", "8f", 0.0855, 0.3811, 0.0971], ["O", "8f", 0.1779, 0.2202, 0.753], ["O", "8f", 0.2438, 0.4671, 0.3742]], "relaxed_in": "r²SCAN", "starting_structure": "a calculated one from the Alexandria database"}, "ground_state": {"method": "r²SCAN", "program": "our DFT code", "energy_above_hull_meV_per_atom": 13, "magnetic_order_without_4f_moments": "none"}, "notes_on_the_results": {"notes": ["The formation energies and levels are from single points in our DFT code with r²SCAN, at the same k-point, on the structures that VASP relaxed: the perfect cell's and the defect's at a charge of 0, and also as the trapped hole distorts it. The elements' energies are our DFT code's too, as the chemical potentials are. The structures, the spins, the orbitals that decide which states count and the relaxation that follows a capture are VASP's. So are r²SCAN's own gap and band edges above, and the energy by which the perfect crystal traps a carrier, which therefore compares only roughly with the energies here. Our DFT code holds the 4f electrons of Sm and Tm in the core too, with an f projector that was set by agreement with VASP.", "At the level (+1/0) the hole is localised on and around one O (one with 1 C, 1 Cs, 1 Sm and 1 Tm neighbours). Its energy is taken from the orbital that it empties, in the distorted cell with that orbital filled, since r²SCAN would spread it out, and moves with the valence-band top from r²SCAN to HSE06.", "At a charge of 0, it has 8 O at 2.29 to 2.53 Å, where Sm had 8 O at 2.37 to 2.56 Å. At a charge of +1 the defect has the localised hole. 59% of its orbital is on one O, with 36% in all on two more O nearby. The first O's bond to C, of 1.31 Å, shortens by 0.02 Å, its bond to Sm, of 2.39 Å, lengthens by 0.17 Å, its bond to Tm, of 2.52 Å, lengthens by 0.96 Å, and its bond to Cs, of 3.08 Å, shortens by 0.02 Å. The O moves 0.71 Å relative to those neighbours.", "At a charge of +1 the defect can capture an electron from the conduction-band bottom, which frees 4.87 eV. The atoms then move, by 8.0 amu^½ Å in mass-weighted distance, and give 1.28 eV to phonons, so the emission peaks at 3.59 eV. Of that relaxation, 0.39 eV is the correction for the cell's size, mostly for the ions' polarisation beyond it. The motion and its forces are only those within the cell. By the forces that set off that motion, the phonons' mean energy is 86 meV, and so the Huang–Rhys factor is 15. That makes the band 0.78 eV wide at half its height in the cold, and 0.81 eV at 300 K. The two states' parabolas cross 2.5 eV up, which is the classical barrier to capture without light. Any error in HSE06's gap passes into these energies. Stiff modes rule the phonons' mean energy, and far softer ones the atoms' motion, so that Huang–Rhys factor can't be trusted. This isn't the light of a transition within Tm's own d or f shells, which wasn't calculated. The electron is taken from its band's edge, though by this method it first traps itself in this crystal, by 0.79 eV, which would lower the zero-phonon line by as much. In our tests in GaN, this method's emission peaks were 0.15 to 0.9 eV too low.", "By this method a hole also traps itself in the perfect crystal, by 0.92 eV, so no more than the rest of its depth binds it to the defect.", "O₂ is taken as no richer than at 1000 K and 1 bar, and all else is at 0 K. With the Fermi level less than 0.99 eV above the valence-band top its energy is below zero, so it would form until it had pushed the Fermi level back.", "The remaining notes are on the crystal's structure and ground state.", "The crystal lies 13 meV per atom above another structure of this formula, one built by analogy with a form of CsPrC₂O₆, in space group P-1."]}, "run_times": {"this_property": ["Our DFT code, r²SCAN single point (20 atoms, 36 k-points): 16 s on 4 vCPUs (Intel Xeon).", "Our DFT code, HSE06 single point with band energies (20 atoms, 18 k-points, bands at 1 k-point): 37 s on 16 vCPUs (AMD EPYC).", "Our DFT code, r²SCAN single point with band energies (20 atoms, 63 k-points, bands at 4 k-points): 33 s on 4 vCPUs (Intel Xeon).", "Our DFT code, r²SCAN DFPT Γ-point phonons, permittivity and Born charges with their ground state (20 atoms, 36 k-points): 3.6 min on 16 vCPUs (AMD EPYC).", "pydefect, finite-size charge corrections, 18 runs: 2 to 6 s each on 4 vCPUs, summing to 52 s.", "Our DFT code, r²SCAN single point, 3 runs (80 atoms, 1 k-point): 19 s each on 16 vCPUs (Intel Xeon), summing to 57 s.", "Our DFT code, r²SCAN single point with band energies (20 atoms, 63 k-points, bands at 14 k-points): 13 s on 16 vCPUs (Intel Xeon).", "Its runs, timed or not, include those on the perfect crystal, and any on an element, but not those behind its hull of competing phases."]}}